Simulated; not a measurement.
{"formula": "SrSnO3", "space_group": "Imma", "property": "point defect", "of": {"defect": "Sr on Sn's site"}, "method": {"name": "r²SCAN supercell at one k-point, searched from several starting structures in PBEsol, corrected for its size, and set against HSE06's band edges, with the energies of the states that are stable or nearly so from a larger supercell of 130 atoms", "program": "VASP 6.6.1, with our DFT code for the band edges and the permittivity, and pydefect 0.10.1 for the correction", "known_error": "This sort of defect wasn't checked systematically, but donors' levels deeper than 0.1 eV were 0.4 eV from measured ones on average, and anion vacancies' 0.6 eV, and localised holes were up to 0.8 eV too deep; formation energies were 0.5 eV off for Schottky and Frenkel pairs, nearly all in halides, and a like calculation of neutral oxygen vacancies was 0.8 eV off; those tests had no larger supercell."}, "notes": ["Charges from +2 to −2 were calculated, in a supercell of 60 atoms whose images lie 9.9 Å apart. There, at one mean-value k-point, away from Γ, VASP relaxed 33 defect structures with PBEsol, and then, with r²SCAN, the best at each charge that the defect held. A relaxation stops, often at its first step in the second functional, once it is predicted to gain under 4 meV more in the first or 8 meV in the second, and that gain is counted. One that runs out of steps may have up to 50 meV left. The size correction (after Kumagai and Oba) uses a static permittivity of 13 to 22 by axis.", "O₂ is taken as no richer than at 1000 K and 1 bar, and all else is at 0 K.", "This Sr has no valence electron left to give once the defect's charge is −2, so at 0 the further holes are on the host's atoms. Only the nearest neighbours are listed, so longer bonds may be left out. HSE06 often makes so wide a gap too narrow, by a few tenths of an eV or, in the widest, by over 2 eV, so levels may lie further from one edge or both than is given, and one just inside the true gap may be missed. The edges' error also passes into the formation energies of charged states, and of those with a shallow or localised carrier.", "The remaining notes are on the crystal's structure and ground state.", "The gap in r²SCAN is typically 20 to 30% too narrow, by our tests."], "caution": "Some of these results are doubtful; see the notes after them.", "values": {"host_band_gap_eV": 3.47, "stable_charges": [0, -1, -2], "further_charges_may_be_stable": true, "transition_levels": [{"charges": "0/-1", "above_valence_band_eV": null, "below_conduction_band_eV": null}, {"charges": "-1/-2", "above_valence_band_eV": 1.44, "below_conduction_band_eV": 2.03, "kind": "hole localised at the defect"}], "formation_energy_with_fermi_level_at_valence_band_top_eV": {"0": 4.98, "-1": 5.54, "-2": 6.98}, "formation_energy_with_fermi_level_in_mid_gap_eV": 3.51, "growth_for_these_energies": {"favours_the_defect": "most", "chemical_potentials_from_elements_at_0_K_eV": {"Sr": -5.01, "Sn": -4.08}, "in_equilibrium_with": ["O₂ gas at 1000 K and 1 bar", "solid Sr₃Sn₂O₇ from the Materials Project"]}, "opposite_growth": {"chemical_potentials_from_elements_at_0_K_eV": {"Sr": -3.98, "Sn": 0.0}, "in_equilibrium_with": ["elemental Sn", "solid SnO₂ from the Materials Project"], "adds_to_formation_energy_eV": 3.05}, "unpaired_electrons": {"0": 0, "-1": 1, "-2": 0}, "capture_of_a_carrier": {"charge_before": -1, "captures": "electron", "zero_phonon_line_eV": 2.03, "relaxation_energy_eV": 1.39, "mean_phonon_energy_meV": 52, "huang_rhys_factor": 26.7, "classical_barrier_to_nonradiative_capture_eV": 0.08, "emission_peak_if_radiative_eV": null, "emission_width_at_300_K_eV": null}}, "structure": {"cell": {"a": 5.717, "b": 8.051, "c": 5.763}, "sites": [["Sr", "4e", 0, 0.25, 0.4927], ["Sn", "4a", 0, 0, 0], ["O", "4e", 0, 0.25, 0.9268], ["O", "8g", 0.25, 0.0402, 0.25]], "relaxed_in": "r²SCAN", "starting_structure": "a calculated one from the Materials Project"}, "ground_state": {"method": "r²SCAN", "program": "our DFT code", "energy_above_hull_meV_per_atom": 0, "magnetic_order": "none"}, "notes_on_the_results": {"notes": ["The perfect crystal gains by a distortion that a defect or a carrier set off in another calculation, so it is probably unstable at 0 K, and these numbers are for the undistorted form.", "Aligned by the mean electrostatic potential, HSE06's valence-band top lies 0.81 eV below r²SCAN's, and its conduction-band bottom 0.08 eV above r²SCAN's, whose gap is 2.58 eV with the supercell's settings. These values leave out spin–orbit coupling, which hardly changes the ground state's gap. Unless it is said below, a deep level stays put while those edges move, so its depth changes by that edge's shift.", "With r²SCAN, VASP also relaxed the states that are stable or nearly so in a larger supercell, of 130 atoms whose images lie 12.7 Å apart, and corrected them likewise. That changed their energies by +0.03 eV at 0, −0.08 eV at −1 with the hole trapped and −0.15 eV at −2. The results include those changes, while the structures, the relaxation that follows a capture and any other state's energy are the first cell's. Counting from the valence-band top, the first cell alone gave (0/−1) unsettled at 0.66 eV; (−1/−2) at 1.50 eV. A still larger cell might move the formation energy by up to as much again, either way.", "The level (0/−1) isn't settled, since if the localised hole comes out too deep, it comes out too near the valence band. The crossing (0/−2) doesn't depend on that, and lies 1.00 eV above the valence-band top. At the level (−1/−2) the hole is localised on a pair of O that were 2.80 Å apart. Its energy is taken from the orbital that it empties, in the distorted cell with that orbital filled, since r²SCAN would spread it out, and moves with the valence-band top from r²SCAN to HSE06.", "At a charge of −2, it has 6 O at 2.28 Å, where Sn had 6 O at 2.06 Å. At a charge of 0, it has 6 O at 2.23 to 2.39 Å, where Sn had 6 O at 2.06 Å, and lies 0.3 Å off the site, and one O atom has moved 1.8 Å off its site, and two O have formed a bond of 1.51 Å. At a charge of −1 the defect has the localised hole. It is shared by two O, which close from 2.80 to 2.35 Å and hold 50% and 37% of its orbital.", "At a charge of −1 the defect can capture an electron from the conduction-band bottom, which frees 2.03 eV. The atoms then move, by 4.0 amu^½ Å in mass-weighted distance, and give 1.39 eV to phonons, so the emission peaks at 0.65 eV. Of that relaxation, 0.39 eV is the correction for the cell's size, mostly for the ions' polarisation beyond it. The motion and its forces are only those within the cell. By the forces that set off that motion, the phonons' mean energy is 52 meV, and so the Huang–Rhys factor is 27. That makes the band 0.63 eV wide at half its height in the cold, and 0.72 eV at 300 K. The two states' parabolas cross 0.08 eV up, which is the classical barrier to capture without light. Any error in HSE06's gap passes into these energies. Stiff modes rule the phonons' mean energy, so the Huang–Rhys factor is a lower bound. By these energies so much of what the capture frees goes to phonons that it would hardly give light, so its peak and width are only for information. In our tests in GaN, this method's emission peaks were 0.15 to 0.9 eV too low.", "At a charge of +2 and 0 at least one starting structure didn't settle, or rearranged the whole cell, and is left out.", "These further numbers aren't settled. A state at a charge of +1 isn't counted, since this method can't put a further, loosely held hole on the same footing as the trapped first one. If it is counted, then by r²SCAN's own states, at +2, +1, 0, −1 and −2, without the trapped one, (+1/0) lies 0.05 eV above the valence-band top. A carrier in a wide orbital is counted from its band edge there, and moves with it from r²SCAN to HSE06. The energy of so spread a hole depends on the cell. At its one k-point, the perfect crystal's highest filled level lies 0.13 eV below the valence-band top.", "By this method a hole also traps itself in the perfect crystal, by 0.40 eV, so no more than the rest of its depth binds it to the defect.", "These numbers aren't settled, and are only for information. Counted from the valence-band top, the runs put the level (0/−1) at 0.56 eV.", "Another form of this crystal is 4 meV per atom lower, so this one may be unstable to a distortion that this supercell can't hold."]}, "run_times": {"this_property": ["Our DFT code, r²SCAN single point (10 atoms, 4×4×4 k-mesh): 7 s on 4 vCPUs (AMD EPYC).", "Our DFT code, HSE06 single point with band energies (10 atoms, 4×4×4 k-mesh, bands at 1 k-point): 32 s on 16 vCPUs (AMD EPYC).", "Our DFT code, r²SCAN single point with band energies (10 atoms, 5×5×5 k-mesh, bands at 4 k-points): 8 s on 4 vCPUs (AMD EPYC).", "Our DFT code, r²SCAN DFPT Γ-point phonons, permittivity and Born charges with their ground state (10 atoms, 5×5×5 k-mesh, further k-points of its own for the field's response): 25 s on 16 vCPUs (AMD EPYC).", "pydefect, finite-size charge corrections, 33 runs: 2 to 3 s each on 4 vCPUs (AMD EPYC), summing to 90 s.", "Its runs, timed or not, include those on the perfect crystal, and any on an element, but not those behind its hull of competing phases."]}}